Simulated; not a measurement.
{"material": "amorphous SiO₂/largely crystalline HfO₂ with an oxide layer of Ba, at 10.9×10¹⁴ cations/cm²", "family": "thinner and thicker dipole layers between amorphous silica and largely crystalline hafnia", "design": {"dopant": "Ba", "codopant": null, "share": 50, "cations": 12}, "added_cations_1e14_per_cm2": {"Ba": 10.88}, "method": "Learned potentials made this structure. NEP89 quenched the two films, and PET-MAD relaxed them, and then, with every mass set to 25 u, melted the middle of the stack at 5000 K, held it at 3200 K for 4.5 ps, cooled it to 1400 K in 9 ps and then to 100 K, and relaxed it. r²SCAN at 500 eV (PAW, Γ point, dipole correction) then relaxed it for up to 12 steps, towards 0.12 eV/Å. Atoms tagged 0 stayed where the potentials put them, and those tagged 2 moved as one body. The undoped stacks' and crystalline oxides' values were calculated beforehand in the DFT code, with the same PAW files. A threshold shift is the vacuum step of a blank, which is the same stack with a layer of HfO₂, less this stack's. The blank's layer has as many cations as this one. What HSE06 adds to the blank is taken from a blank with eight. No cell was tested for whether bonds still join the silica to the hafnia.", "check_against_measurements": "At this dose the method failed its check. With La, Al and Y, mean shifts from the blank were 0.37 V off, where predicting no shift gives 0.29, though the three came out in the measured order. From the stack with no layer, which wasn't the check's zero, they were 0.20 V off. The measured values were interpolated or scaled from other doses, and the other elements and quantities are unchecked at this one. No measured shift was compared for Ba.", "limits": "There is no silicon channel, gate metal or fixed charge, and the layer was put at the interface by hand. The potentials have no explicit long-range electrostatics. PET-MAD's energies favour large dipoles more than r²SCAN's do, so it probably exaggerates differences between layers. The slab's free faces can set its gap. The melt's height is fixed by an assumed volume for each oxide, which the added thickness mostly repeats.", "note": "This is one small glass. Its step scatters from glass to glass by 0.6 to 1.2 V, depending on the layer, so only the mean of many is a prediction. A state's shares are as the DFT code divides it among the atoms, and another division would give other shares.", "zero_of_the_shifts": "The blank only adds HfO₂ to HfO₂, which should shift nothing, yet its vacuum step lies 0.41 ± 0.05 V from that of the stack with no layer, for an unknown cause. So the zero of these shifts is unsure by about that much, and those from the blank were mostly more negative than the measured ones.", "threshold_shift_of_all_cells_V": {"mean": -1.905, "standard_error": 0.092, "cells": 128, "mean_from_the_stack_with_no_layer": -1.495}, "r2SCAN": {"vacuum_step_hafnia_less_silica_eV": -0.283, "slab_gap_eV": 3.609, "highest_filled_state_shares": {"O": 0.86, "Si": 0.0, "Hf": 0.0, "Ba": 0.13}, "lowest_empty_state_shares": {"O": 0.55, "Si": 0.04, "Hf": 0.07, "Ba": 0.35}, "threshold_shift_V": -1.846, "largest_force_left_eV_per_angstrom": 0.047, "dopants": {"Ba": {"effective_coordination_number": 5.25, "oxygen_bond_angstrom": 2.697, "share_of_its_oxygens_on_Si": 0.59, "share_of_its_oxygens_on_Hf": 0.44}}, "Si_O_Si_bridges": 40, "oxygens_on_one_Si": 16, "O_O_bonds": 0}, "structure_from_the_learned_potentials": {"cell_angstrom": [10.5, 10.5, 31.0], "elements": "O Si O O O O O O O O O O O Si Si Si O O Si Si O O O O Si Si O Si Si O Si O Si O O O O Si O Si Si O O O Si O O O O O Si O O O O O O O Si O Si O Si O O Si Si Si Si O O O O Hf O O O Hf O O O Hf O O Hf O O Hf Hf O O Hf O O O O Hf O O O O Hf Hf O Hf O Hf Hf O Hf O O O Hf O O Hf O O Hf O O O Hf Hf O Hf O O O O Hf Hf O O Hf O O O O O Hf O O O O O Ba Ba O Ba O O Ba O O Ba Ba Ba Ba Ba Ba O O Ba Ba O O", "tags": "100110001110111100110010000011100110110001111101011010011110000111001100121121222111221122211111122121222221211212221121221121112212211221112221111111111111111111111111", "positions_angstrom": [[5.444, 7.85, 12.18], [8.002, 7.991, 5.897], [7.133, 3.147, 7.268], [7.81, 6.651, 9.439], [2.617, 5.421, 10.835], [8.863, 3.274, 5.36], [6.727, 7.056, 5.51], [1.797, 2.548, 8.347], [2.507, 5.591, 13.451], [1.768, 7.559, 20.144], [3.432, 7.78, 9.769], [3.029, 1.208, 6.433], [0.611, 1.352, 13.195], [5.156, 9.411, 12.123], [9.99, 4.655, 11.034], [3.18, 8.21, 16.201], [7.755, 9.486, 5.235], [6.931, 1.698, 5.011], [7.775, 2.631, 11.106], [6.868, 1.078, 13.38], [6.109, 5.636, 7.643], [7.339, 0.576, 7.371], [0.03, 3.625, 9.866], [2.779, 5.827, 8.249], [5.842, 5.8, 6.056], [6.678, 1.872, 8.138], [9.803, 2.257, 7.816], [6.895, 0.259, 5.813], [4.542, 8.853, 9.285], [5.076, 5.76, 9.912], [2.229, 4.599, 12.237], [10.271, 7.116, 8.028], [10.006, 3.238, 6.497], [6.567, 10.152, 12.609], [8.382, 4.143, 11.24], [5.298, 10.439, 5.815], [6.686, 2.314, 12.284], [8.353, 5.914, 15.266], [10.113, 4.796, 6.943], [2.876, 5.554, 6.649], [8.895, 7.682, 8.686], [7.096, 2.183, 9.676], [9.854, 6.267, 14.721], [8.485, 0.94, 13.777], [0.042, 9.798, 10.442], [3.078, 3.238, 12.342], [8.03, 8.326, 7.482], [9.061, 1.723, 11.412], [1.516, 6.285, 6.064], [3.888, 10.099, 12.836], [9.708, 0.878, 12.661], [4.183, 9.732, 7.98], [7.31, 6.989, 14.625], [0.881, 2.665, 5.848], [4.234, 6.1, 5.925], [9.399, 8.889, 9.675], [8.506, 6.04, 16.917], [4.924, 9.871, 10.493], [3.458, 6.153, 9.695], [3.01, 3.944, 6.455], [10.464, 6.344, 6.604], [6.355, 4.455, 5.241], [4.367, 0.51, 7.018], [9.979, 6.219, 10.947], [9.788, 9.888, 11.948], [6.233, 6.48, 8.994], [2.219, 2.569, 6.767], [7.271, 3.165, 5.655], [0.314, 2.292, 9.043], [5.816, 8.017, 8.807], [9.401, 7.14, 5.598], [5.075, 1.674, 7.921], [8.821, 1.536, 20.028], [9.151, 10.056, 25.561], [7.255, 8.28, 18.24], [0.756, 10.251, 21.089], [5.651, 8.592, 24.168], [2.09, 6.393, 21.768], [2.151, 0.815, 23.981], [2.152, 3.34, 24.169], [7.402, 0.849, 25.937], [9.229, 5.923, 21.856], [5.89, 6.583, 20.004], [9.189, 6.753, 19.965], [7.4, 7.473, 24.457], [3.9, 6.1, 25.929], [3.959, 7.306, 22.337], [4.034, 3.306, 20.478], [2.152, 10.057, 25.562], [3.902, 8.908, 25.989], [9.149, 0.809, 23.978], [5.506, 0.641, 21.758], [7.411, 1.671, 22.269], [3.748, 10.182, 21.51], [2.365, 2.099, 20.183], [0.25, 7.45, 22.332], [9.31, 0.758, 21.833], [3.902, 0.85, 25.932], [2.152, 8.59, 24.17], [5.554, 1.936, 20.162], [5.652, 6.066, 23.976], [4.03, 5.193, 17.126], [3.901, 2.225, 24.462], [9.151, 3.335, 24.173], [5.651, 4.809, 25.558], [7.398, 3.659, 25.988], [3.9, 7.476, 24.459], [2.201, 0.934, 21.824], [7.4, 8.907, 25.984], [7.33, 6.267, 18.601], [6.34, 9.944, 20.458], [0.403, 3.656, 25.988], [7.393, 6.818, 22.339], [5.652, 10.058, 25.561], [9.153, 8.586, 24.17], [0.399, 6.098, 25.938], [7.898, 9.955, 19.097], [5.859, 4.122, 21.38], [9.155, 6.059, 23.977], [5.535, 6.034, 21.844], [2.146, 6.064, 23.979], [3.902, 3.659, 25.987], [3.849, 3.934, 18.598], [10.455, 8.492, 20.43], [0.401, 7.47, 24.463], [1.359, 2.302, 16.429], [7.344, 3.039, 20.491], [9.945, 9.337, 18.667], [0.402, 8.906, 25.989], [7.401, 6.1, 25.929], [7.594, 4.171, 18.889], [2.151, 4.808, 25.561], [7.4, 2.222, 24.463], [0.398, 1.975, 22.343], [3.932, 2.141, 22.332], [0.402, 2.221, 24.462], [5.651, 3.342, 24.167], [2.816, 6.85, 17.146], [8.813, 9.466, 21.185], [7.317, 0.524, 17.62], [5.654, 0.816, 23.98], [9.151, 4.807, 25.561], [0.399, 0.847, 25.933], [0.65, 5.071, 21.463], [4.159, 7.678, 15.042], [5.969, 1.249, 14.668], [0.595, 4.237, 12.205], [6.313, 9.144, 15.906], [3.235, 1.808, 14.606], [5.805, 5.886, 17.318], [6.69, 2.884, 16.678], [3.872, 9.36, 17.135], [0.299, 0.824, 9.749], [10.469, 3.545, 14.723], [3.5, 5.072, 21.222], [1.762, 8.83, 15.678], [0.22, 3.522, 19.645], [8.259, 7.598, 12.245], [0.176, 7.335, 17.029], [4.307, 8.52, 19.567], [2.892, 1.132, 10.9], [1.588, 0.44, 17.794], [1.504, 9.328, 10.744], [7.928, 4.375, 14.939], [5.197, 5.61, 13.683], [2.016, 8.088, 13.07], [4.326, 4.021, 15.627], [8.709, 4.102, 21.429]]}, "structure_after_r2SCAN": {"cell_angstrom": [10.5, 10.5, 31.0], "elements": "O Si O O O O O O O O O O O Si Si Si O O Si Si O O O O Si Si O Si Si O Si O Si O O O O Si O Si Si O O O Si O O O O O Si O O O O O O O Si O Si O Si O O Si Si Si Si O O O O Hf O O O Hf O O O Hf O O Hf O O Hf Hf O O Hf O O O O Hf O O O O Hf Hf O Hf O Hf Hf O Hf O O O Hf O O Hf O O Hf O O O Hf Hf O Hf O O O O Hf Hf O O Hf O O O O O Hf O O O O O Ba Ba O Ba O O Ba O O Ba Ba Ba Ba Ba Ba O O Ba Ba O O", "tags": "100110001110111100110010000011100110110001111101011010011110000111001100121121222111221122211111122121222221211212221121221121112212211221112221111111111111111111111111", "positions_angstrom": [[5.421, 7.93, 12.208], [8.002, 7.991, 5.897], [7.133, 3.147, 7.268], [7.788, 6.663, 9.417], [2.588, 5.363, 10.796], [8.863, 3.274, 5.36], [6.727, 7.056, 5.51], [1.797, 2.548, 8.347], [2.438, 5.772, 13.384], [1.466, 7.644, 20.162], [3.392, 7.787, 9.773], [3.029, 1.208, 6.433], [0.555, 1.333, 13.204], [5.084, 9.482, 12.146], [9.961, 4.709, 10.993], [3.008, 8.372, 16.285], [7.755, 9.486, 5.235], [6.931, 1.698, 5.011], [7.749, 2.682, 11.099], [6.792, 1.182, 13.392], [6.109, 5.636, 7.643], [7.339, 0.576, 7.371], [0.038, 3.641, 9.87], [2.779, 5.827, 8.249], [5.842, 5.8, 6.056], [6.678, 1.872, 8.138], [9.803, 2.257, 7.816], [6.895, 0.259, 5.813], [4.5, 8.873, 9.311], [5.052, 5.774, 9.907], [2.158, 4.685, 12.261], [10.271, 7.116, 8.028], [10.006, 3.238, 6.497], [6.476, 10.269, 12.606], [8.354, 4.196, 11.179], [5.298, 10.439, 5.815], [6.658, 2.409, 12.28], [8.25, 6.047, 15.348], [10.113, 4.796, 6.943], [2.876, 5.554, 6.649], [8.895, 7.682, 8.686], [7.092, 2.192, 9.672], [9.781, 6.316, 14.837], [8.411, 1.006, 13.781], [-0.012, 9.824, 10.455], [2.954, 3.306, 12.486], [8.03, 8.326, 7.482], [9.036, 1.788, 11.432], [1.516, 6.285, 6.064], [3.812, 10.149, 12.87], [9.636, 0.905, 12.672], [4.183, 9.732, 7.98], [7.257, 7.141, 14.651], [0.881, 2.665, 5.848], [4.234, 6.1, 5.925], [9.375, 8.915, 9.653], [8.338, 6.217, 16.996], [4.836, 9.91, 10.512], [3.432, 6.158, 9.705], [3.01, 3.944, 6.455], [10.464, 6.344, 6.604], [6.355, 4.455, 5.241], [4.367, 0.51, 7.018], [9.936, 6.273, 10.861], [9.68, 9.924, 11.935], [6.209, 6.497, 8.993], [2.219, 2.569, 6.767], [7.271, 3.165, 5.655], [0.31, 2.307, 9.045], [5.787, 8.037, 8.843], [9.401, 7.14, 5.598], [5.075, 1.674, 7.921], [8.514, 1.651, 20.098], [8.851, 10.13, 25.612], [6.963, 8.413, 18.309], [0.478, 10.366, 21.12], [5.351, 8.667, 24.218], [1.794, 6.498, 21.811], [1.851, 0.89, 24.032], [1.852, 3.415, 24.22], [7.102, 0.924, 25.987], [8.925, 6.045, 21.922], [5.633, 6.666, 20.04], [8.896, 6.85, 20.008], [7.1, 7.548, 24.508], [3.599, 6.174, 25.979], [3.663, 7.399, 22.376], [3.751, 3.412, 20.522], [1.851, 10.132, 25.613], [3.602, 8.982, 26.039], [8.849, 0.884, 24.029], [5.215, 0.744, 21.798], [7.111, 1.782, 22.326], [3.455, 10.301, 21.525], [2.073, 2.218, 20.213], [-0.043, 7.572, 22.378], [9.01, 0.861, 21.897], [3.601, 0.924, 25.983], [1.851, 8.665, 24.221], [5.275, 2.045, 20.207], [5.352, 6.141, 24.026], [3.869, 5.311, 17.191], [3.601, 2.299, 24.512], [8.851, 3.41, 24.223], [5.351, 4.884, 25.608], [7.098, 3.734, 26.038], [3.6, 7.551, 24.51], [1.913, 1.052, 21.869], [7.1, 8.982, 26.035], [7.125, 6.403, 18.674], [6.071, 10.069, 20.502], [0.102, 3.731, 26.038], [7.087, 6.948, 22.391], [5.352, 10.133, 25.612], [8.853, 8.661, 24.22], [0.098, 6.172, 25.988], [7.641, 10.085, 19.146], [5.538, 4.232, 21.445], [8.854, 6.134, 24.027], [5.244, 6.15, 21.89], [1.845, 6.139, 24.029], [3.602, 3.734, 26.038], [3.721, 4.029, 18.63], [10.178, 8.617, 20.498], [0.1, 7.545, 24.513], [1.146, 2.43, 16.456], [7.04, 3.166, 20.57], [9.681, 9.438, 18.717], [0.102, 8.981, 26.04], [7.1, 6.175, 25.979], [7.374, 4.292, 18.97], [1.851, 4.883, 25.611], [7.1, 2.297, 24.513], [0.1, 2.078, 22.383], [3.633, 2.248, 22.373], [0.101, 2.296, 24.512], [5.351, 3.416, 24.218], [2.713, 7.018, 17.257], [8.53, 9.574, 21.235], [7.129, 0.652, 17.64], [5.354, 0.89, 24.031], [8.851, 4.882, 25.612], [0.099, 0.922, 25.984], [0.332, 5.187, 21.549], [3.961, 7.855, 15.094], [5.89, 1.383, 14.672], [0.515, 4.331, 12.216], [6.162, 9.27, 15.95], [3.119, 1.919, 14.749], [5.649, 5.973, 17.317], [6.519, 3.017, 16.761], [3.69, 9.559, 17.173], [0.258, 0.848, 9.762], [10.277, 3.602, 14.711], [3.174, 5.187, 21.209], [1.554, 8.93, 15.797], [-0.113, 3.611, 19.774], [8.168, 7.628, 12.254], [0.059, 7.383, 17.206], [4.054, 8.616, 19.604], [2.779, 1.192, 11.045], [1.339, 0.56, 17.865], [1.441, 9.36, 10.802], [7.78, 4.518, 15.021], [5.089, 5.768, 13.816], [1.856, 8.228, 13.208], [4.136, 4.149, 15.678], [8.382, 4.226, 21.533]]}, "run_times": ["melt and quench of 2 cells with the learned potential PET-MAD, 64 runs (168 atoms): 2,013 to 5,289 s each on 4 vCPUs (AMD EPYC, Intel Xeon).", "r²SCAN relaxation, 127 runs (168 atoms): 137 to 1,746 s each on 16 vCPUs (AMD EPYC, Intel Xeon).", "HSE06 single point, 4 runs (168 atoms): 495 to 1,125 s each on 16 vCPUs (AMD EPYC, Intel Xeon).", "r²SCAN relaxation (168 atoms): 643 s on 16 vCPUs (AMD EPYC)."]}